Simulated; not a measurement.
{"formula": "La2CuAu3Sn4", "space_group": "P-4m2", "property": "relaxed structure and formation energy", "method": {"name": "r²SCAN", "program": "our DFT code", "known_error": "On alloys and other crystals with few anions or none in our tests, it missed measured formation enthalpies by 0.05 eV per atom and volumes by 1.5% on average. Its competing phases and elements may have used any of our builds. Put on one zero, their energies agreed within 0.13 meV per atom in nine of ten, but about one magnetic run in fifty ended in another state."}, "notes": ["A learned potential took the relaxation's first steps, and DFT finished it. No distortion of lower symmetry was looked for, except any that an order of spins or orbitals brings, so the crystal may be unstable against one.", "The values with spin–orbit coupling rest on a further run, with no atom moved. All the others leave it out. In our tests on six compounds, our DFT code and VASP differed by 0.01 eV per atom on average in the coupling's effect on the formation energy.", "The hull is built from a list of measured and predicted phases of these elements, in the same method. Most of those were relaxed by a learned potential and then loosely by DFT, which in a few left the potential's cell as it was.", "In our tests the cohesive energies of 22 transition metals missed by 0.4 eV per atom on average, and a compound carries its elements' errors in proportion.", "The states at the Fermi level are averaged over about 0.1 eV.", "A label such as Au1 counts that element's sites, in the structure's order.", "The formation energy is relative to double hcp La, fcc Cu, fcc Au and grey Sn.", "Our list of phases has no other structure of this formula, so none was compared.", "r²SCAN puts grey tin, the reference for Sn, about 0.1 eV per atom too far below white tin, the metal (against the real difference in Mehl et al., arXiv:2010.07168). So a metal's formation energy can be about 0.1 eV too high for each Sn atom, as our fit to measured intermetallics also finds, with a wide scatter. That changes its energy above the hull only where elemental Sn is a competing phase."], "structure": {"cell": {"a": 4.59, "c": 11.317}, "sites": [["La", "2g", 0, 0.5, 0.2315], ["Cu", "1a", 0, 0, 0], ["Au", "1b", 0.5, 0.5, 0], ["Au", "2g", 0, 0.5, 0.6419], ["Sn", "1c", 0.5, 0.5, 0.5], ["Sn", "1d", 0, 0, 0.5], ["Sn", "2g", 0, 0.5, 0.8763]], "relaxed_in": "r²SCAN", "before_relaxation": {"source": "a calculated one from the Alexandria database", "space_group": "P-4m2", "cell": {"a": 4.624, "c": 11.441}, "sites": [["La", "2g", 0, 0.5, 0.2302], ["Cu", "1a", 0, 0, 0], ["Au", "1b", 0.5, 0.5, 0], ["Au", "2g", 0, 0.5, 0.6431], ["Sn", "1c", 0.5, 0.5, 0.5], ["Sn", "1d", 0, 0, 0.5], ["Sn", "2g", 0, 0.5, 0.8759]]}}, "values": {"formation_energy_eV_per_atom": -0.618, "energy_above_hull_meV_per_atom": 8, "cohesive_energy_eV_per_atom": 4.13, "band_gap_eV": 0.0, "states_at_fermi_level_per_eV_per_atom": 0.4, "unenhanced_sommerfeld_coefficient_mJ_per_K2_per_mol_of_atoms": 0.94, "density_g_per_cm3": 9.8, "volume_Å3_per_atom": 23.84, "magnetic_order": "none", "formation_energy_with_spin_orbit_eV_per_atom": -0.631, "band_gap_with_spin_orbit_eV": 0.0, "states_at_fermi_level_with_spin_orbit_per_eV_per_atom": 0.39, "dimensions_of_bonding": 3, "is_polar": false, "nearest_neighbours_Å": {"Au–Sn": 2.65, "Cu–Sn": 2.69, "La–Sn": 3.47}, "neighbours": {"La": "8 Sn (4 at 3.47 and 4 at 3.81 Å), 2 Cu at 3.48 Å and 6 Au (2 at 3.48 and 4 at 3.55 Å) [1 more Sn at 4.02 Å]", "Cu": "4 Sn at 2.69 Å, 4 Au at 3.25 Å and 4 La at 3.48 Å", "Au1": "4 Sn at 2.69 Å, 4 Cu at 3.25 Å and 4 La at 3.48 Å", "Au2": "5 Sn (1 at 2.65 and 4 at 2.80 Å) and 4 La at 3.55 Å", "Sn1 and Sn2": "4 Au at 2.80 Å, 4 Sn at 3.25 Å and 4 La at 3.81 Å [distorted cuboctahedron]", "Sn3": "3 Au (1 at 2.65 and 2 at 2.69 Å), 2 Cu at 2.69 Å and 4 La at 3.47 Å [1 more La at 4.02 Å]"}, "lowest_mixture_of_other_formulas": [{"formula": "LaAu2Sn2", "space_group": "P2_1/m", "share_of_atoms": 0.75, "formation_energy_eV_per_atom": -0.669, "structure_is_from": "our own calculations"}, {"formula": "LaCu2Sn2", "space_group": "P4/nmm", "share_of_atoms": 0.25, "formation_energy_eV_per_atom": -0.501, "structure_is_from": "the Materials Project"}], "energy_above_that_mixture_meV_per_atom": 8}, "notes_on_the_results": {"notes": ["No lower state came from starting with parallel or opposed spins."]}, "run_times": {"relaxation_and_ground_state": ["The learned potential PET-MAD, first guess at the structure, which DFT may not use (10 atoms): 13 s on 4 vCPUs (Intel Xeon).", "Our DFT code, r²SCAN single point, 9 runs: from 10 s (10 atoms, 128 k-points, light settings) to 51 s (20 atoms, 64 k-points, spin-polarised, light settings) on 4 vCPUs (AMD EPYC), summing to 3.6 min.", "Our DFT code, r²SCAN single point, 2 runs (20 atoms, 64 k-points, spin-polarised, light settings): 19 to 76 s each on 16 vCPUs.", "Our DFT code, r²SCAN relaxation (10 atoms, 192 k-points, 5 steps): 12 s on 16 vCPUs (Intel Xeon).", "Our DFT code, r²SCAN single point with band energies (10 atoms, 196 k-points, bands at 101 k-points): 14 s on 16 vCPUs (AMD EPYC).", "Our DFT code, r²SCAN single point with density of states (10 atoms, 147 k-points, 1,176-point k-mesh for the density of states): 15 s on 16 vCPUs (AMD EPYC).", "Our DFT code, r²SCAN+SOC single point with density of states (10 atoms, 147 k-points, 1,176-point k-mesh for the density of states): 55 s on 16 vCPUs (AMD EPYC).", "Together these used 66 vCPU-minutes."]}}